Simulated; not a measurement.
{"formula": "Mn3SnO8", "space_group": "P6_3mc", "property": "lattice thermal conductivity", "of": {"temperature_K": 300}, "method": {"name": "the phonons' Boltzmann equation with three-phonon, four-phonon and isotope scattering but none by spins, and wave-like tunnelling between branches, on forces from r²SCAN+U", "program": "The DFT code, phono3py 4.13 and FourPhonon 1.3, with our own scripts for the force constants", "known_error": "In our test of r²SCAN near 300 K on 44 crystals that are bonded in three dimensions, it lay typically 13% above single crystals' measured values and 50% above polycrystals', and one in ten was off by a factor of 2. None of those was a metal or a magnet, or held hydrogen."}, "notes": ["The conductivity is a mean over directions, for the perfect lattice as it is at 0 K, whether or not that survives to this temperature.", "The force constants were fitted to the forces in 58 randomly displaced supercells, with Born charges found by perturbation theory with PBEsol+U, on the crystal as relaxed in that, with a U of 3.9 eV on Mn.", "The forces are those of the ferromagnetic state that was calculated, at 0 K. Heat that the spins carry is left out, and so is their scattering of phonons. That scattering would lower the lattice's part, above all where the spins are disordered. In our test at 300 K, MnF₂, MnO and MnTe, and NiO and Fe₂O₃ with a U, came out at 0.7 to 1.4 times their measured conductivities, but Cr₂O₃ at 3.4 times.", "The strongest bonds set the cubic forces' share, which says little of a loosely held atom.", "The carriers' medians are weighted by the heat that each mode carries, and that of the free path needn't be the product of the other two. These medians follow whichever modes still carry the heat, so more scattering can raise them.", "Branches are counted from the lowest at each wavevector.", "The phonons' mesh has 245 wavevectors, and a listed mode's share of the heat is that of all its equivalent wavevectors together. The modes nearest Γ also stand for the longer waves that the mesh misses, so their shares, and those of the lowest frequencies, depend on the mesh.", "Tunnelling between branches is in the conductivity, and is left out of the shares of the heat and of the medians.", "The grains' walls are taken to scatter every phonon. The values by axis within one grain include tunnelling.", "The crystal is taken as perfectly ordered, and any mixing of its elements on one kind of site, as in a solid solution, would usually lower the conductivity, and greatly if their masses differ widely.", "An element's sites are numbered in the order in which the structure lists them.", "The heat capacity and the diffusivity too are the vibrations' alone.", "Wavevectors q are in the reciprocal axes of the conventional cell.", "The values leave out spin–orbit coupling.", "The remaining notes are on the crystal's structure and ground state.", "In our tests on oxides, the gap in r²SCAN with a U missed measured ones by 0.5 eV on average, and was about as often too wide as too narrow.", "r²SCAN+U can choose the wrong magnetic order, or give one to a crystal that really has none."], "structure": {"cell": {"a": 5.716, "c": 9.307}, "sites": [["Mn", "6c", 0.1676, 0.8324, 0], ["Sn", "2b", "1/3", "2/3", 0.2787], ["O", "2a", 0, 0, 0.1002], ["O", "2b", "1/3", "2/3", 0.8954], ["O", "6c", 0.1589, 0.8411, 0.3914], ["O", "6c", 0.483, 0.517, 0.1156]], "relaxed_in": "r²SCAN+U (U = 1.7 eV on Mn)", "starting_structure": "a calculated one from the Alexandria database"}, "values": {"conductivity_W_per_m_K": 28, "conductivity_by_axis_W_per_m_K": {"a": 30, "b": 30, "c": 23}, "isotopically_pure_conductivity_W_per_m_K": 29, "conductivity_in_100_nm_grains_W_per_m_K": 11, "conductivity_by_axis_within_one_100_nm_grain_W_per_m_K": {"a": 12, "b": 12, "c": 8.6}, "frequency_below_which_heat_is_carried_in_100_nm_grains_cm-1": {"50%": 104, "90%": 274}, "percent_of_heat_by_the_lowest_three_branches_in_100_nm_grains": 49, "lattice_thermal_diffusivity_mm2_per_s": 11, "isochoric_heat_capacity_MJ_per_m3_K": 2.64, "heat_carriers": {"median_free_path_nm": 160, "median_speed_km_per_s": 3.5, "median_lifetime_ps": 45, "percent_of_heat_capacity_that_carries_half_the_heat": 0.72}, "frequency_below_which_heat_is_carried_cm-1": {"50%": 74, "90%": 175}, "percent_of_heat_by_frequency_cm-1": {"0 to 50": 29, "50 to 100": 42, "100 to 150": 15, "150 to 200": 5, "200 to 250": 3, "250 to 300": 2, "over 300": 4}, "percent_of_heat_by_branch": {"1": 23, "2": 25, "3": 24, "4": 4, "5": 9, "6": 2, "7 to 72": 12}, "modes_that_carry_the_most_heat": [{"branch": 3, "at": "q = (1/7, 0, 0)", "equivalent_wavevectors": 6, "frequency_cm-1": 70, "speed_km_per_s": 6.9, "lifetime_ps": 68, "percent_of_heat": 8.7}, {"branch": 3, "at": "q = (1/7, 0, 1/5)", "equivalent_wavevectors": 12, "frequency_cm-1": 81, "speed_km_per_s": 6.5, "lifetime_ps": 46, "percent_of_heat": 8.4}, {"branch": 2, "at": "q = (1/7, 0, 0)", "equivalent_wavevectors": 6, "frequency_cm-1": 41, "speed_km_per_s": 4.0, "lifetime_ps": 130, "percent_of_heat": 5.8}, {"branch": 2, "at": "q = (1/7, 0, 1/5)", "equivalent_wavevectors": 12, "frequency_cm-1": 48, "speed_km_per_s": 3.9, "lifetime_ps": 81, "percent_of_heat": 5.4}, {"branch": 1, "at": "q = (1/7, 0, 1/5)", "equivalent_wavevectors": 12, "frequency_cm-1": 44, "speed_km_per_s": 3.5, "lifetime_ps": 99, "percent_of_heat": 5.3}, {"branch": 1, "at": "q = (1/7, 0, 0)", "equivalent_wavevectors": 6, "frequency_cm-1": 33, "speed_km_per_s": 3.5, "lifetime_ps": 140, "percent_of_heat": 4.9}, {"branch": 3, "at": "q = (0, 0, 1/5)", "equivalent_wavevectors": 2, "frequency_cm-1": 45, "speed_km_per_s": 6.2, "lifetime_ps": 130, "percent_of_heat": 3.4}, {"branch": 5, "at": "q = (1/7, 0, 2/5)", "equivalent_wavevectors": 12, "frequency_cm-1": 106, "speed_km_per_s": 5.6, "lifetime_ps": 24, "percent_of_heat": 2.5}], "heat_capacity_weighted_anharmonic_linewidth_percent_of_frequency": 0.53, "cubic_forces_at_classical_thermal_displacements_percent_of_harmonic": 13, "four_phonon_percent_of_heat_carrying_phonons_scattering": 2, "tunnelling_percent_of_conductivity": 1}, "ground_state": {"method": "r²SCAN+U", "program": "dft", "energy_above_hull_meV_per_atom": 65, "magnetic_order": "ferromagnetic"}, "notes_on_the_results": {"notes": ["The conductivity would be 2% higher without four-phonon scattering, and unchanged in the relaxation-time approximation.", "Our own correction for the longest sound waves, which phono3py's mesh samples poorly, gives 19% of the conductivity.", "By the fitted force constants, the lowest optical mode at Γ is 96 cm⁻¹, moving the atoms mostly perpendicular to c, with 45% of its kinetic energy on Mn, 28% on Sn and 27% on O (11% on O3); and the lowest mode of the waves that double the cell, at A, is 59 cm⁻¹, moving the atoms mostly perpendicular to c, with 41% of its kinetic energy on Mn, 29% on O (11% on O3) and 29% on Sn. A mode can be low because its atoms are heavy, so these shares needn't show which atom is held most loosely.", "A separate calculation of its harmonic spectrum, by frozen waves, found no imaginary mode at its own wavevectors."]}, "run_times": {"this_property": ["Drawing of randomly displaced supercells: 2 s on 4 vCPUs (AMD EPYC).", "r²SCAN+U single point, 62 runs (spin-polarised): from 22 s (72 atoms, 2×2×2 k-mesh) to 73 s (120 atoms, 6 k-points) on 16 vCPUs (AMD EPYC), summing to 45 min.", "PBEsol+U single point, 2 runs (24 atoms, spin-polarised): 21 s (48 k-points) and 53 s (196 k-points) on 4 vCPUs (AMD EPYC).", "PBEsol+U relaxation (24 atoms, 48 k-points, spin-polarised, 6 steps): 14 s on 16 vCPUs (AMD EPYC).", "PBEsol+U single point with band energies, 2 runs (24 atoms, 196 k-points, spin-polarised): 25 s (bands at 28 k-points) and 36 s (bands at 49 k-points) on 16 vCPUs (AMD EPYC).", "PBEsol+U DFPT permittivity and Born charges with their ground state (24 atoms, 75 k-points, further k-points of its own for the field's response, spin-polarised): 48 s on 16 vCPUs (AMD EPYC).", "phono3py and FourPhonon, phonon Boltzmann transport with three-phonon scattering and randomly sampled four-phonon processes, after a fit of force constants to given forces (24 atoms, 245 three-phonon q-points): 4.2 min on 16 vCPUs (AMD EPYC).", "Together these used 14 vCPU-hours."]}}